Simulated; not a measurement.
{"formula": "K3Ce3HfS8", "space_group": "R-3m", "property": "band gap", "method": {"name": "HSE06, without phonons or spin–orbit coupling", "program": "dft", "known_error": "We have no test on such magnets, and in our tests on 44 magnetic insulators of 3d metals HSE06 missed the measured gap by 0.7 eV on average."}, "notes": ["Spin–orbit coupling, which is left out, splits a partly filled f shell, and may change this gap markedly.", "Coordinates of k are in the reciprocal axes of the conventional cell.", "The remaining notes are on the crystal's structure and ground state.", "r²SCAN leaves the 4f electron of trivalent Ce at the Fermi level, which can make an insulator a metal. A partly filled 4f shell has several states in r²SCAN, and a calculation can end in one that is up to 0.1 eV per atom above the lowest.", "r²SCAN+rVV10 can choose the wrong magnetic order, or give one to a crystal that really has none."], "caution": "The crystal's structure or ground state is in some doubt; see the notes after the results.", "structure": {"cell": {"a": 8.198, "c": 22.058}, "sites": [["K", "9d", 0.5, 0, 0.5], ["Ce", "9e", 0.5, 0, 0], ["Hf", "3a", 0, 0, 0], ["S", "6c", 0, 0, 0.2629], ["S", "18h", 0.1515, 0.8485, 0.0652]], "relaxed_in": "r²SCAN+rVV10", "starting_structure": "a calculated one from the Alexandria database"}, "values": {"band_gap_eV": 2.69, "gap_type": "direct", "valence_top_at": "Γ", "conduction_bottom_at": "Γ", "least_direct_gap_eV": 2.69, "band_gap_with_spin_orbit_eV": null}, "ground_state": {"method": "r²SCAN+rVV10", "program": "dft", "energy_above_hull_meV_per_atom": 23, "band_gap_eV": 0.55, "band_gap_with_spin_orbit_eV": 0.51, "magnetic_order": "ferrimagnetic", "kind_of_order_is_decided_in_this_method": false}, "notes_on_the_results": {"notes": ["Both edges belong to the majority spin.", "The valence bands are as high at the zone-boundary point k = (0, 0, 1.5), to within 0.01 eV.", "HSE06 with spin–orbit coupling isn't set up here for magnets. The change that the coupling makes in r²SCAN+rVV10 would leave a gap of 2.65 eV, but what it does to this partly filled shell there needn't hold in HSE06.", "The remaining notes are on the crystal's structure and ground state.", "The magnetic order is undecided, since the states that were compared may fill their orbitals differently."]}, "run_times": {"this_property": ["HSE06 single point with band energies (15 atoms, 16 k-points, bands at 3 k-points, spin-polarised): 9.2 min on 16 vCPUs (Intel Xeon)."]}}